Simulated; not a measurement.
{"formula": "Sr2AgGa4Ge3", "space_group": "P-4m2", "property": "plasma frequency and Fermi velocity", "method": {"name": "r²SCAN", "program": "The DFT code and BoltzTraP2 26.3.1", "known_error": "In our tests on 28 metals, its plasma frequencies missed the measured ones by 13% in the median and were mostly too high, most of all in the magnets Fe and FeSn, at 1.7 and 2.6 times the measured."}, "notes": ["BoltzTraP2 interpolated the bands from 1560 irreducible k-points. The sums over the Fermi surface are at 300 K, without spin–orbit coupling. The plasma frequency is Drude's, unscreened. All electrons are taken to have one mean free path λ, which isn't calculated. Correlations that make electrons heavier are left out."], "structure": {"cell": {"a": 4.593, "c": 10.291}, "sites": [["Sr", "2g", 0, 0.5, 0.2482], ["Ag", "1a", 0, 0, 0], ["Ga", "1c", 0.5, 0.5, 0.5], ["Ga", "1d", 0, 0, 0.5], ["Ga", "2g", 0, 0.5, 0.8712], ["Ge", "1b", 0.5, 0.5, 0], ["Ge", "2g", 0, 0.5, 0.6239]], "relaxed_in": "r²SCAN", "starting_structure": "a calculated one from the Alexandria database"}, "values": {"plasma_frequency_eV": 4.27, "rms_fermi_velocity_1e5_m_per_s": 7.03, "resistivity_times_mean_free_path_1e-16_ohm_m2": 21.6, "lowest_plasma_frequency_eV": 1.4, "highest_plasma_frequency_eV": 5.14, "resistivity_times_mean_free_path_along_best_axis_1e-16_ohm_m2": 15.4, "resistivity_times_mean_free_path_along_worst_axis_1e-16_ohm_m2": 117}, "ground_state": {"method": "r²SCAN", "program": "dft", "energy_above_hull_meV_per_atom": 71, "magnetic_order": "none"}, "notes_on_the_results": {"notes": ["The plasma frequency is 5.14 eV in the ab plane and 1.40 along c, with a root mean square of 4.27. On their own k-mesh, these sums have 0.31 states per eV and atom at the Fermi level.", "The resistivity times λ is 15.4 × 10⁻¹⁶ Ω m² in the ab plane and 117 along c, with a harmonic mean of 21.6."]}, "run_times": {"this_property": ["r²SCAN single point with band energies (10 atoms, 196 k-points, bands at 50 k-points): 29 s on 4 vCPUs (Intel Xeon).", "r²SCAN single point with band energies, 8 runs (10 atoms, 196 k-points): from 8 s (bands at 105 k-points) to 48 s (bands at 1,560 k-points) on 16 vCPUs, summing to 3.2 min.", "BoltzTraP2, band interpolation and Boltzmann transport, 5 runs (10 atoms, 4 bands): from 3 s (50 irreducible k-points) to 17 s (1,560 irreducible k-points) on 4 vCPUs (Intel Xeon), summing to 35 s.", "Together these used 56 vCPU-minutes."]}}